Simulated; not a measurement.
{"formula": "ZnFeGeO4", "space_group": "P4_122", "property": "magnetic ground state among collinear orders", "method": {"name": "r²SCAN+U (U = 2.5 eV on Fe)", "program": "dft", "known_error": "On oxides and halides with a U in our tests, it told rightly whether a magnet has a net moment or is an antiferromagnet in 158 of 184, missed measured ordered moments by 0.3 μB on average, and gave an order to 10 of 11 that really have none. Its competing phases and elements may have used any of our builds. Put on one zero, their energies agreed within 0.13 meV per atom in nine of ten, but about one magnetic run in fifty ended in another state."}, "notes": ["The moments are spins alone, and a site's is that within a sphere whose radius is about 0.4 of its atom's shortest bond.", "In our tests on oxides, the gap in r²SCAN with a U missed measured ones by 0.5 eV on average, and was about as often too wide as too narrow."], "caution": "Some of these results are doubtful; see the notes after them.", "values": {"magnetic_order": "antiferromagnetic", "kind_of_order_is_decided_in_this_method": true, "net_moment_μB_per_formula_unit": 0.0, "site_moments_μB": {"Fe": [3.45, -3.45]}, "list_of_orders": [{"order": "the ground state's order (spins opposed in all of the Fe–Fe pairs at 2.95 Å, half at 5.07 Å and all at 6.02 Å)", "energy_meV_per_magnetic_atom": -16.5}, {"order": "spins opposed in all of the Fe–Fe pairs at 2.95 Å, 1/4 at 5.07 Å and half at 6.02 Å", "energy_meV_per_magnetic_atom": -15.3}, {"order": "spins opposed in all of the Fe–Fe pairs at 2.95 Å, none at 5.07 Å and none at 6.02 Å", "energy_meV_per_magnetic_atom": -14.1}, {"order": "spins opposed in half of the Fe–Fe pairs at 2.95 Å, half at 5.07 Å and all at 6.02 Å", "energy_meV_per_magnetic_atom": -8.9}, {"order": "parallel spins", "energy_meV_per_magnetic_atom": 0}]}, "structure": {"cell": {"a": 6.018, "c": 8.158}, "sites": [["Zn", "4c", 0.2525, 0.2525, 0.375], ["Fe", "4a", 0, 0.2458, 0], ["Ge", "4b", 0.5, 0.2487, 0], ["O", "8d", 0.0327, 0.2754, 0.7446], ["O", "8d", 0.2737, 0.4793, 0.9826]], "relaxed_in": "r²SCAN+U (U = 2.5 eV on Fe)", "starting_structure": "a calculated one from the Open Quantum Materials Database"}, "ground_state": {"method": "r²SCAN+U", "program": "dft", "energy_above_hull_meV_per_atom": 6}, "notes_on_the_results": {"notes": ["By their coarse meshes of k-points, the list's energies can be several meV off.", "Spins are opposed in all of the Fe–Fe pairs at 2.92 Å.", "This is the lowest state found from ten collinear starts. The list's distances and energies, per Fe, are from rougher runs with fewer k-points, on the structure relaxed from parallel spins. With the two compared states relaxed and with the full k-points, this state lies 18.1 meV per Fe below parallel spins. The list leaves out further states, from −6.9 up.", "The electrons with a U may settle in several states, and this is the lowest that a search found in this cell. A run that starts from free atoms' orbitals, with high parallel spins, ends instead in another insulating state. That lies 13 meV per atom above the lowest state that a search of the orbitals finds, with both on a starting guess that a learned potential had relaxed and DFT hadn't."]}}